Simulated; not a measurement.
{"formula": "Rb3La2YS6", "space_group": "C2/m", "property": "effective masses", "method": {"name": "r²SCAN+rVV10 without spin–orbit coupling or phonons, as the bare bands' conductivity masses, averaged over each edge's carriers at 300 K", "program": "The DFT code and BoltzTraP2 26.3.1", "known_error": "In our tests against HSE06 with spin–orbit coupling, r²SCAN's mean masses were 8% off for the electrons of 12 semiconductors and 13% off for the holes of nine, which were mostly too light."}, "notes": ["A carrier's mass is the harmonic mean over directions.", "The distance to the next band is the least at one k-point, among the states within 0.1 eV of the edge.", "Coordinates of k are in the reciprocal axes of the conventional cell.", "The remaining notes are on the crystal's structure and ground state.", "The gap in r²SCAN+rVV10 is typically 20 to 30% too narrow, by our tests."], "caution": "Some of these results are doubtful; see the notes after them.", "values": {"electron_mass_mₑ": 0.65, "electron_masses_by_direction_mₑ": {"along b": 0.62, "at 5° from the normal to the bc plane": 0.63, "at 5° from c": 0.7}, "electron_density_of_states_mass_mₑ": 1.4, "effective_density_of_conduction_states_at_300_K_per_cm3": 4.3e+19, "conduction_bottom_at": "zone-boundary point k = (0, 1, 0)", "distance_to_the_next_conduction_band_eV": 0.3, "hole_mass_mₑ": 1.3, "hole_masses_by_direction_mₑ": {"along a": 0.99, "along b": 1.0, "normal to the ab plane": 4.2}, "hole_density_of_states_mass_mₑ": 2.4, "effective_density_of_valence_states_at_300_K_per_cm3": 9.3e+19, "valence_top_at": "Γ", "distance_to_the_next_valence_band_eV": 0.0}, "structure": {"cell": {"a": 7.298, "b": 12.643, "c": 7.982, "beta": 107.77}, "sites": [["Rb", "2a", 0, 0, 0], ["Rb", "4g", 0, 0.332, 0], ["La", "4h", 0, 0.1665, 0.5], ["Y", "2d", 0, 0.5, 0.5], ["S", "4i", 0.2454, 0, 0.6989], ["S", "8j", 0.2267, 0.3394, 0.6984]], "relaxed_in": "r²SCAN+rVV10", "starting_structure": "a calculated one from the Alexandria database"}, "ground_state": {"method": "r²SCAN+rVV10", "program": "dft", "energy_above_hull_meV_per_atom": 7, "magnetic_order": "none"}, "notes_on_the_results": {"notes": ["Two bands meet at the valence top, to within 5 meV.", "A check of the slopes at some points suggests that the interpolation makes the holes about 9% too heavy."]}, "run_times": {"this_property": ["r²SCAN+rVV10 single point with band energies, 6 runs (12 atoms, 30 k-points): from 8 s (bands at 53 k-points) to 18 s (bands at 259 k-points) on 16 vCPUs, summing to 69 s.", "BoltzTraP2, band interpolation and Boltzmann transport (12 atoms, 9 bands, 664 irreducible k-points): 26 s on 4 vCPUs (AMD EPYC).", "Together these used 20 vCPU-minutes."]}}